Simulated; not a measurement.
{"formula": "Ni3Si", "space_group": "Fm-3m", "property": "relaxed structure and formation energy", "method": {"name": "r²SCAN", "program": "dft", "known_error": "On alloys and other crystals with few anions or none in our tests, it missed measured formation enthalpies by 0.05 eV per atom and volumes by 1.5% on average. Its competing phases and elements may have used any of our builds. Put on one zero, their energies agreed within 0.13 meV per atom in nine of ten, but about one magnetic run in fifty ended in another state."}, "notes": ["A learned potential took the relaxation's first steps, and DFT finished it. No distortion of lower symmetry was looked for, except any that an order of spins or orbitals brings, so the crystal may be unstable against one.", "The hull is built from a list of measured and predicted phases of these elements, in the same method. Most of those were relaxed by a learned potential and then loosely by DFT, which in a few left the potential's cell as it was.", "In our tests the cohesive energies of 22 transition metals missed by 0.4 eV per atom on average, and a compound carries its elements' errors in proportion.", "The states at the Fermi level are averaged over about 0.1 eV.", "A label such as Ni1 counts that element's sites, in the structure's order.", "The formation energy is relative to ferromagnetic fcc Ni and diamond Si."], "caution": "Some of these results are doubtful; see the notes after them.", "structure": {"cell": {"a": 5.514}, "sites": [["Ni", "4a", 0, 0, 0], ["Ni", "8c", 0.25, 0.25, 0.25], ["Si", "4b", 0.5, 0.5, 0.5]], "relaxed_in": "r²SCAN", "before_relaxation": {"source": "a calculated one from the Open Quantum Materials Database", "space_group": "Fm-3m", "cell": {"a": 5.564}, "sites": [["Ni", "4a", 0, 0, 0], ["Ni", "8c", 0.25, 0.25, 0.25], ["Si", "4b", 0.5, 0.5, 0.5]]}}, "values": {"formation_energy_eV_per_atom": -0.355, "energy_above_hull_meV_per_atom": 82, "cohesive_energy_eV_per_atom": 5.01, "band_gap_eV": 0.0, "states_at_fermi_level_per_eV_per_atom": 0.63, "unenhanced_sommerfeld_coefficient_mJ_per_K2_per_mol_of_atoms": 1.49, "density_g_per_cm3": 8.09, "volume_Å3_per_atom": 10.48, "magnetic_order": "none", "dimensions_of_bonding": 3, "is_polar": false, "nearest_neighbours_Å": {"Ni–Ni": 2.39, "Ni–Si": 2.39}, "neighbours": {"Ni1": "8 Ni at 2.39 Å and 6 Si at 2.76 Å", "Ni2": "10 Ni (4 at 2.39 and 6 at 2.76 Å) and 4 Si at 2.39 Å", "Si": "14 Ni (8 at 2.39 and 6 at 2.76 Å)"}, "shortest_distances_of_other_pairs_Å": {"Si–Si": 3.9}, "lowest_mixture_of_other_formulas": [{"formula": "Ni31Si12", "space_group": "P321", "share_of_atoms": 0.896, "formation_energy_eV_per_atom": -0.466, "structure_is_from": "the Materials Project"}, {"formula": "Ni", "share_of_atoms": 0.104}], "energy_above_that_mixture_meV_per_atom": 63}, "measured": ["Measured on Ni3Si (Pm-3m): band gap 0 eV (metallic, no gap).", "Measured on Ni3Si (Pm-3m): density 7.87 g/cm³.", "Measured on Ni3Si (Pm-3m): formation enthalpy -35.5 kcal/mol (298 K).", "Measured on Ni3Si (Pm-3m): formation enthalpy -149 kJ/mol (298 K).", "Measured on Ni3Si (Pm-3m): formation enthalpy -149.1 kJ/mol (298 K)."], "notes_on_the_results": {"notes": ["In a separate calculation of its elastic constants at 0 K, a strain lowered the structure's energy, so it came out mechanically unstable. These values are for it undistorted.", "The crystal lies 82 meV per atom above another structure of this formula, one from the Materials Project in space group Pm-3m. That structure has a formation energy of −0.437 eV per atom and 10.4 Å³ per atom, and is listed with 4 atoms in its primitive cell. On its own mesh of k-points, that structure's gap is zero in r²SCAN. The Materials Project or the COD lists a sample in that space group.", "No lower state came from starting with parallel or opposed spins."]}, "run_times": {"relaxation_and_ground_state": ["The learned potential PET-OMat, first guess at the structure, which DFT may not use (4 atoms): 7 s on 4 vCPUs (AMD EPYC).", "r²SCAN single point, 11 runs: from 5 s (4 atoms, 9×9×9 k-mesh, light settings) to 17 s (8 atoms, 512 k-points, spin-polarised, light settings) on 4 vCPUs (Intel Xeon), summing to 94 s.", "r²SCAN relaxation, 2 runs (4 atoms): 15 s (1,024 k-points, 9 steps) and 19 s (17×17×17 k-mesh, 5 steps) on 4 vCPUs (Intel Xeon).", "r²SCAN single point with band energies (4 atoms, 1,024 k-points, bands at 177 k-points): 9 s on 4 vCPUs (Intel Xeon).", "Together these used 9.6 vCPU-minutes."]}}